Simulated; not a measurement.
{"formula": "TiCoSb", "space_group": "F-43m", "property": "sound speeds, the Debye temperature, and rough estimates of the thermal conductivity", "method": {"name": "Christoffel's equation for sound, starting from the crystal as relaxed in PBE+D3", "program": "dft", "run_in": "PBE+D3", "by_quantity": ["Debye temperature, longitudinal speed of sound, transverse speed of sound: PBE+D3, from the elastic constants"], "in_general": "The elastic constants, from strained cells in the ground state's own method, give the speeds and the Debye temperature. Cahill's model gives the conductivity of a glass, and Slack's formula a rough one for the crystal, with no scattering calculated and the anharmonicity guessed from Poisson's ratio. In our test on 51 measured crystals, with r²SCAN's elastic constants, Slack's was typically off by a factor of 2.6, either way. The ground state's own program gives the stresses. Our own scripts fit the elastic constants to them, and apply the published formulas."}, "values": {"longitudinal_sound_speed_of_a_polycrystal_in_km/s": 5.89, "shear_sound_speed_of_a_polycrystal_in_km/s": 3.29, "Debye_mean_of_the_sound_speeds_in_km/s": 3.65, "highest_sound_speed_in_any_direction_in_km/s": 6.1, "lowest_sound_speed_in_any_direction_in_km/s": 3.12, "acoustic_impedance_of_a_polycrystal_in_MRayl": 45.3, "Debye_temperature_from_the_elastic_constants_in_K": 428, "least_lattice_thermal_conductivity_at_300_K_by_Cahill's_model_in_W/(m_K)": 0.94, "lattice_thermal_conductivity_at_300_K_by_Slack's_formula_in_W/(m_K)": 29.3}, "structure": {"cell": {"a": 5.82}, "sites": [["Ti", "4a", 0, 0, 0], ["Co", "4c", 0.25, 0.25, 0.25], ["Sb", "4b", 0.5, 0.5, 0.5]], "relaxed_in": "PBE+D3", "starting_structure": "a calculated one from the Materials Project"}, "notes_on_the_results": {"notes": ["Sound, from the elastic constants by the DFT code's PBE+D3: in a polycrystal 5.89 km/s lengthwise and 3.29 in shear, from a bulk modulus of 156 GPa, a shear modulus of 83.2 GPa and a density of 7.70 g/cm³. Its acoustic impedance is 45.3 MRayl.", "The three waves' speeds in km/s are 6.10, 3.12 and 3.12 along a. Over all directions they range from 3.12 to 6.10.", "Debye temperature: 428 K, from a mean speed of 3.65 km/s, which is over the single crystal's directions and weights the slowest waves most.", "Cahill's model gives 0.94 W/(m K) at 300 K for the conductivity that its lattice would have as a glass, which is roughly the least that it could have.", "Slack's formula gives 29 W/(m K) at 300 K, for 3 atoms in the primitive cell and a Grüneisen parameter of 1.62, which is only guessed from Poisson's ratio, 0.27. No scattering of phonons was calculated."]}, "run_times": {"this_calculation": ["PBE+D3 relaxation in a fixed cell for the elastic constants, 2 runs (3 atoms, 7×7×7 k-mesh, 3 steps): 6 s each on 4 vCPUs."]}}